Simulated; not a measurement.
{"formula": "Cr2O3", "space_group": "R-3c", "property": "the optical frequencies, with the atoms that move in each", "method": {"name": "lattice dynamics at Γ, starting from the crystal as relaxed in revPBE", "program": "our DFT code", "run_in": "revPBE", "as_run": ["Our DFT code calculated the vibrations at Γ by perturbation theory in revPBE, for the relaxed crystal, in its magnetic order."], "in_general": "The harmonic frequencies at the zone centre of the primitive cell are calculated in the ground state's own method and magnetic order, for a metal or an insulator. They leave out the longitudinal shift, anharmonicity and the rest of the zone, so they can't show that a crystal is stable. Against 15 or more crystals' measurements, r²SCAN's and HSE06's highest frequency was typically 2 or 3% off, more if soft. Our DFT code gives the force constants, or VASP the forces on displaced atoms, from which our own scripts take them. The scripts impose the crystal's symmetry and the acoustic sum rule, and find the modes."}, "notes": ["Our DFT code calculated the vibrations at Γ by perturbation theory in revPBE, for the relaxed crystal, in its magnetic order."], "structure": {"cell": {"a": 4.983, "c": 13.867}, "sites": [["Cr", "12c", 0, 0, 0.1543], ["O", "18e", 0.3098, 0, 0.25]], "relaxed_in": "revPBE", "starting_structure": "a measured one from the Crystallography Open Database"}, "values": {"lowest_optical_vibration_at_Γ_in_cm⁻¹": 237, "highest_vibration_at_Γ_without_the_longitudinal_shift_in_cm⁻¹": 599}, "notes_on_the_results": {"notes": ["Optical vibrations at Γ in cm⁻¹, each with the element that has the largest share of its kinetic energy: 237 (98% Cr), 250 (93% Cr), 251 (×2, 91% Cr), 278 (×2, 98% Cr), 317 (×2, 62% Cr), 357 (×2, 58% O), 376 (82% O), 384 (99% Cr), 413 (×2, 97% O), 437 (98% O), 469 (×2, 100% O), 473 (86% O), 477 (×2, 79% O), 483 (93% O), 547 (×2, 95% O), 553 (99% O), 567 (×2, 91% O), 599 (100% O). In a polar crystal these are the transverse frequencies.", "Each element's frequency in cm⁻¹, if one of its atoms moved in every primitive cell, all in step, with the other atoms held, as a root mean square over sites and directions: Cr 294 and O 465. The root mean square of all the frequencies at Γ, with the three acoustic ones as zero, is 405 cm⁻¹."]}, "run_times": {"this_calculation": ["Our DFT code, revPBE DFPT Γ-point phonons with their ground state (10 atoms, 196 k-points, spin-polarised): 3.4 min on 16 vCPUs (Intel Xeon)."]}}